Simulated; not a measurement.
{"formula": "Nb5Rh6Au", "space_group": "Immm", "property": "Bader charges", "method": {"name": "r²SCAN, with Bader's analysis of the density", "program": "our DFT code", "known_error": "In our tests on over 100 crystals, our DFT code's and VASP's mean charges of an element differed by 0.01 e in the median, and by about 0.3 e at most, in perchlorates, where our DFT code's match a calculation with all the electrons."}, "notes": ["Sites are numbered by element in the order of the structure's list, and are given only where an element's atoms differ by 0.05 e or more.", "A Bader charge is not an oxidation state: in a salt it's usually smaller, and in an alloy it also counts how the atoms share the space.", "Our own script averages the atoms' charges, and gives any maximum of the density on a bond between two like atoms of a non-metal or metalloid to those atoms.", "Electrons between the atoms, as in an electride, count as an atom's unless the density has a maximum there.", "The values leave out spin–orbit coupling."], "values": {"mean_charges_e": {"Nb": 1.14, "Rh": -0.83, "Au": -0.67}, "charges_of_unlike_sites_e": {"Nb1": 0.94, "Nb2": 1.31, "Nb3": 1.06, "Rh1": -0.76, "Rh2": -0.87}, "mean_basin_volumes_Å3": {"Nb": 13.3, "Rh": 17.1, "Au": 17.8}}, "structure": {"cell": {"a": 4.043, "b": 7.643, "c": 12.086}, "sites": [["Nb", "2a", 0, 0, 0], ["Nb", "4i", 0, 0, 0.3304], ["Nb", "4j", 0.5, 0, 0.1553], ["Rh", "4h", 0, 0.2463, 0.5], ["Rh", "8l", 0, 0.2523, 0.1689], ["Au", "2d", 0.5, 0, 0.5]], "relaxed_in": "r²SCAN", "starting_structure": "a calculated one from the Alexandria database"}, "ground_state": {"method": "r²SCAN", "program": "our DFT code", "energy_above_hull_meV_per_atom": 30, "magnetic_order": "none"}, "run_times": {"this_property": ["Our DFT code, r²SCAN single point with Bader charges (12 atoms, 540 k-points): 13 s on 16 vCPUs (AMD EPYC)."]}}